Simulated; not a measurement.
{"formula": "SnN2F4", "space_group": "P-1", "property": "refractive index and optical absorption", "method": {"name": "r²SCAN+rVV10 by independent particles, moved to HSE06's gap, without excitons, local fields, phonons or spin–orbit coupling", "program": "dft", "known_error": "In our tests on 54 crystals with direct gaps over 1.2 eV, it missed the refractive index measured below the gap by 3% on average, while Abbe numbers were about a quarter too high, and absorption near the edge was often only half the measured."}, "notes": ["Local fields would lower the index and the absorption most for light polarised perpendicular to its chains.", "The onsets rest on HSE06's gap, which is too narrow in such halides, and leave out excitons, which lower a real edge and so take back part of that error. In our tests on five, that gap lay from 1.5 eV under the measured edge of absorption to 0.3 above it.", "Coordinates of k are in the reciprocal axes of the conventional cell.", "The remaining notes are on the crystal's structure and ground state.", "The gap of a halide in r²SCAN+rVV10 is typically 25 to 35% too narrow, by our tests."], "structure": {"cell": {"a": 3.299, "b": 4.39, "c": 7.619, "alpha": 82.94, "beta": 88.68, "gamma": 89.61}, "sites": [["Sn", "1a", 0, 0, 0], ["N", "2i", 0.449, 0.6195, 0.494], ["F", "2i", 0.0066, 0.3712, 0.8455], ["F", "2i", 0.4919, 0.1358, 0.1343]], "relaxed_in": "r²SCAN+rVV10", "starting_structure": "a calculated one from the Alexandria database"}, "values": {"refractive_index_at_long_wavelengths": 1.44, "electronic_permittivity": 2.09, "refractive_index_at_589_nm": 1.45, "refractive_index_at_589_nm_by_polarisation": {"at 16° from c": 1.4, "at 20° from a": 1.43, "at 23° from b": 1.53}, "birefringence_at_long_wavelengths": 0.124, "birefringence_at_589_nm": 0.129, "abbe_number": 70, "onset_of_direct_absorption_at_1_per_μm_eV": 6.52, "onset_above_band_gap_eV": 0.5, "onset_of_direct_absorption_at_10_per_μm_eV": 7.44, "direct_absorption_at_589_nm_per_μm": 0, "efficiency_of_an_ideal_solar_cell_0.5_μm_thick_by_direct_absorption_percent": 0.0}, "ground_state": {"method": "r²SCAN+rVV10", "program": "dft", "energy_above_hull_meV_per_atom": 73, "magnetic_order": "none"}, "notes_on_the_results": {"notes": ["Every transition is moved up by 1.44 eV, which makes the least direct gap 6.52 eV, as in HSE06. The band gap in HSE06 is 6.02 eV, and without phonons nothing is absorbed between the two.", "The transition across r²SCAN+rVV10's least direct gap, at the zone-boundary point k = (0, 0, 0.5), is weak: its Kane energy 2|p|²/m is 0.58 eV, as a mean over polarisations. The first transition at that point whose mean Kane energy is 1 eV or more lies 1.22 eV higher.", "Some polarisation reaches 1 per μm at 6.52 eV, and at 6.91 eV all of them do, a spread of 0.39 eV. The first polarisation lies at 41° from c and the last at 41° from b, 83° apart.", "Up to 14 eV, the mean ε₂, smoothed, has peaks of 0.67 at 9.1 eV and 3.5 at 11.7 eV."]}, "run_times": {"this_property": ["HSE06 single point with band energies (7 atoms, 50 k-points, bands at 6 k-points): 10 s on 16 vCPUs (AMD EPYC).", "r²SCAN+rVV10 single point with independent-particle optics, 2 runs (7 atoms, 150 k-points): 19 s (1 k-point for the optics, 15 empty bands) and 5.5 min (24 empty bands) on 4 vCPUs (AMD EPYC).", "Together these used 26 vCPU-minutes."]}}